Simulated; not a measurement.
{"formula": "Rb2PbHg2Te4", "space_group": "C2/m", "property": "electric field gradients and quadrupole couplings", "method": {"name": "r²SCAN+rVV10", "program": "dft", "known_error": "These runs use's own PAW data, which differ from the ground state's."}, "notes": ["The gradients are for atoms at rest. Vzz is the tensor's principal value of largest size. A coupling is the size of eQVzz/h, for the isotope's tabulated quadrupole moment Q (Stone, IAEA, INDC(NDS)-0833, 2021). A site's number counts its element's sites in the structure's order.", "Spin–orbit coupling is left out, which can move the gradients at and beside Pb, Hg and Te. In our tests it moved some heavy elements' by next to nothing, and Bi's in Bi₂Se₃ by over half.", "We haven't compared a gradient at Pb and Hg with measurement, so the known error doesn't cover it.", "The remaining notes are on the crystal's structure and ground state.", "Without spin–orbit coupling, a narrow gap in r²SCAN+rVV10 of a compound of Sb, Te, Hg or Tl can be too wide as well as too narrow."], "caution": "Some of these results are doubtful; see the notes after them.", "values": {"sites": {"Rb": {"Vzz_1e21_V_per_m2": -0.48, "asymmetry": 0.22, "isotope": "87Rb", "quadrupole_coupling_size_MHz": 1.54, "highest_NQR_line_MHz": 0.775}, "Pb": {"Vzz_1e21_V_per_m2": 22.8, "asymmetry": 0.02}, "Hg": {"Vzz_1e21_V_per_m2": 19.0, "asymmetry": 0.8, "Vzz_axis": "at 75° to its shortest bond (to Te)", "isotope": "201Hg", "quadrupole_coupling_size_MHz": 178, "highest_NQR_line_MHz": 98.1}, "Te1": {"Vzz_1e21_V_per_m2": 14.5, "asymmetry": 0.71}, "Te2": {"Vzz_1e21_V_per_m2": 35.3, "asymmetry": 0.1}}}, "structure": {"cell": {"a": 17.233, "b": 4.656, "c": 8.606, "beta": 109.53}, "sites": [["Rb", "4i", 0.1292, 0, 0.5657], ["Pb", "2a", 0, 0, 0], ["Hg", "4i", 0.3345, 0, 0.0156], ["Te", "4i", 0.2038, 0, 0.1928], ["Te", "4i", 0.4877, 0, 0.2563]], "relaxed_in": "r²SCAN+rVV10", "starting_structure": "a calculated one from the Alexandria database"}, "ground_state": {"method": "r²SCAN+rVV10", "program": "dft", "energy_above_hull_meV_per_atom": 6, "magnetic_order": "none"}, "notes_on_the_results": {"notes": ["Where the asymmetry is near 1, Vzz's sign and axis say little."]}, "run_times": {"this_property": ["r²SCAN+rVV10 single point with electric field gradients (9 atoms, 135 k-points): 62 s on 4 vCPUs (Intel Xeon)."]}}